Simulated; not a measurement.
{"formula": "V12FeAl3", "space_group": "Pmmm", "property": "Bader charges", "method": {"name": "r²SCAN, with Bader's analysis of the density", "program": "our DFT code", "known_error": "In our tests on over 100 crystals, our DFT code's and VASP's mean charges of an element differed by 0.01 e in the median, and by about 0.3 e at most, in perchlorates, where our DFT code's match a calculation with all the electrons."}, "notes": ["Sites are numbered by element in the order of the structure's list, and are given only where an element's atoms differ by 0.05 e or more.", "A Bader charge is not an oxidation state: in a salt it's usually smaller, and in an alloy it also counts how the atoms share the space.", "Our own script averages the atoms' charges, and gives any maximum of the density on a bond between two like atoms of a non-metal or metalloid to those atoms.", "Electrons between the atoms, as in an electride, count as an atom's unless the density has a maximum there.", "The remaining notes are on the crystal's structure and ground state.", "r²SCAN puts the magnetic metals Cr, Fe and Co too low in energy beside many of their compounds, so one that has been made can seem unstable, most of all where that element is among its competing phases.", "r²SCAN can give a metal moments that are too large, or that the real one lacks, and can choose the wrong order."], "structure": {"cell": {"a": 4.752, "b": 4.724, "c": 9.522}, "sites": [["V", "2m", 0, 0.2567, 0], ["V", "2n", 0, 0.2444, 0.5], ["V", "2s", 0.5, 0, 0.1162], ["V", "2s", 0.5, 0, 0.3685], ["V", "4x", 0.2582, 0.5, 0.2428], ["Fe", "1f", 0.5, 0.5, 0], ["Al", "1h", 0.5, 0.5, 0.5], ["Al", "2q", 0, 0, 0.2491]], "relaxed_in": "r²SCAN", "starting_structure": "a calculated one from the Alexandria database"}, "values": {"mean_charges_e": {"V": 0.22, "Fe": -1.38, "Al": -0.41}, "charges_of_unlike_sites_e": {"V1": 0.27, "V2": 0.13, "V3": 0.29, "V4": 0.17, "V5": 0.22}, "mean_basin_volumes_Å3": {"V": 12.8, "Fe": 16.3, "Al": 14.6}}, "ground_state": {"method": "r²SCAN", "program": "our DFT code", "energy_above_hull_meV_per_atom": 75, "magnetic_order": "ferrimagnetic"}, "run_times": {"this_property": ["Our DFT code, r²SCAN single point with Bader charges (16 atoms, 448 k-points, spin-polarised): 76 s on 16 vCPUs (AMD EPYC)."]}}